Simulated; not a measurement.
{"formula": "La2YSn7", "space_group": "Cmmm", "property": "electric field gradients and quadrupole couplings", "method": {"name": "r²SCAN", "program": "dft", "known_error": "In our tests on 74 crystals, 83 quadrupole couplings of various elements lay typically 10% from the measured ones, and within 25% four times in five, though small ones can be far off."}, "notes": ["The gradients are for atoms at rest. Vzz is the tensor's principal value of largest size. A coupling is the size of eQVzz/h, for the isotope's tabulated quadrupole moment Q (Stone, IAEA, INDC(NDS)-0833, 2021). A site's number counts its element's sites in the structure's order.", "Spin–orbit coupling is left out, which can move the gradients at and beside Sn. In our tests it moved some heavy elements' by next to nothing, and Bi's in Bi₂Se₃ by over half."], "caution": "Some of these results are doubtful; see the notes after them.", "structure": {"cell": {"a": 4.443, "b": 28.253, "c": 4.503}, "sites": [["La", "4i", 0, 0.1824, 0], ["Y", "2c", 0.5, 0, 0.5], ["Sn", "2a", 0, 0, 0], ["Sn", "4i", 0, 0.4105, 0], ["Sn", "4j", 0, 0.0905, 0.5], ["Sn", "4j", 0, 0.2831, 0.5]], "relaxed_in": "r²SCAN", "starting_structure": "a calculated one from the Open Quantum Materials Database"}, "values": {"sites": {"La": {"Vzz_1e21_V_per_m2": -3.39, "asymmetry": 0.26, "Vzz_axis": "along a", "isotope": "139La", "quadrupole_coupling_size_MHz": 16.9, "highest_NQR_line_MHz": 3.59}, "Y": {"Vzz_1e21_V_per_m2": -2.06, "asymmetry": 0.19}, "Sn1": {"Vzz_1e21_V_per_m2": 23.9, "asymmetry": 0.06}, "Sn2": {"Vzz_1e21_V_per_m2": -12.5, "asymmetry": 0.06}, "Sn3": {"Vzz_1e21_V_per_m2": -12.7, "asymmetry": 0.16}, "Sn4": {"Vzz_1e21_V_per_m2": -15.9, "asymmetry": 0.44}}}, "ground_state": {"method": "r²SCAN", "program": "dft", "energy_above_hull_meV_per_atom": 12, "magnetic_order": "none"}, "notes_on_the_results": {"notes": ["At Y, Sn1, Sn2, Sn3 and Sn4, a coarser mesh of k-points may change the gradient by up to a quarter, or by 0.04 × 10²¹ V/m² where it is small."]}, "run_times": {"this_property": ["r²SCAN single point with electric field gradients, 2 runs (10 atoms): 16 s (630 k-points) and 29 s (1,440 k-points) on 16 vCPUs (AMD EPYC)."]}}